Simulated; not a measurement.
{"material": "PdCd", "structure_type": "space group P4/mmm", "space_group": "P4/mmm (123)", "method": "Plane-wave PAW DFT, on a perfect, fully ordered crystal. r²SCAN, PBEsol and RPBE each relaxed it at 0 K within its space group, and searched its primitive cell for a lower electronic or magnetic state. Each keeps its own lattice. The main method is r²SCAN, whose lattice and moments any further method takes, with no such search. Spin–orbit coupling is left out unless it's named. Each film or square line is a flawless single crystal at 295 K, with the bulk's bands, and with walls that are assumed to scatter every electron diffusely. Grain boundaries, liners, surface states and confinement are left out, so the narrowest widths only show that model's limit. It's solved in the relaxation-time approximation, in which each state takes the transport time of the nearest patch of the Fermi surface in the bulk's full Boltzmann solution for scattering by phonons. A mean is over 192 evenly spread orientations, as for long grains in series.", "lab_check": "This model passed its lab check on elemental metals' films. With diffuse faces the main method differed from 16 measured rises in resistivity of thin single-crystal films, of 6 elemental metals and nearly all from one laboratory, by 39% on average (12 too low), where our limit for passing is 50%, and gave about half of the one magnet's. It differed from 12 less certain values by a factor of 1.5 on average. An earlier study of this model missed a stricter limit on more films. Lines are unchecked. No compound has a firm check.", "conventional_cell_by_method": {"r²SCAN": {"a_A": 3.0371, "c_A": 3.6675}, "PBEsol": {"a_A": 2.9981, "c_A": 3.6649}, "RPBE": {"a_A": 3.1013, "c_A": 3.7606}}, "primitive_cell_in_r²SCAN": {"vectors_A": [[3.0371, 0.0, 0.0], [0.0, 3.0371, 0.0], [0.0, 0.0, 3.6675]], "fractional_sites": [["Pd", 0.0, 0.0, 0.0], ["Cd", 0.5, 0.5, 0.5]]}, "largest_difference_from_a_fuller_solution_on_the_Cartesian_axes_at_5_to_20_nm_percent": {"r²SCAN": 0.8, "PBEsol": 0.8, "RPBE": 1.2, "r²SCAN with spin–orbit coupling": 0.9}, "widths_nm": [2, 3, 4, 5, 7, 10, 15, 20, 30, 50], "mean_resistivity_uohm_cm": {"r²SCAN": {"bulk": 3.57, "film": [28.0, 20.9, 17.1, 14.7, 11.8, 9.58, 7.7, 6.71, 5.68, 4.81], "line": [64.6, 44.6, 34.5, 28.4, 21.4, 16.1, 12.0, 9.85, 7.72, 6.0]}, "PBEsol": {"bulk": 3.4, "film": [28.0, 20.8, 16.9, 14.5, 11.7, 9.41, 7.53, 6.54, 5.5, 4.64], "line": [65.0, 44.8, 34.6, 28.4, 21.4, 16.0, 11.8, 9.69, 7.55, 5.83]}, "RPBE": {"bulk": 4.11, "film": [29.9, 22.3, 18.3, 15.8, 12.8, 10.4, 8.43, 7.39, 6.3, 5.39], "line": [67.6, 46.7, 36.3, 29.9, 22.7, 17.2, 12.8, 10.6, 8.41, 6.62]}, "r²SCAN with spin–orbit coupling": {"bulk": 3.65, "film": [28.4, 21.2, 17.3, 14.9, 12.0, 9.72, 7.82, 6.82, 5.77, 4.9], "line": [65.3, 45.1, 34.9, 28.8, 21.7, 16.3, 12.1, 9.98, 7.83, 6.09]}}, "least_and_most_of_the_orientations_tried_in_r²SCAN_uohm_cm": {"film": {"5 nm": [6.37, 28.0], "10 nm": [4.76, 16.8], "20 nm": [3.72, 10.6]}, "line": {"5 nm": [15.2, 45.9], "10 nm": [9.46, 25.4], "20 nm": [6.3, 14.8]}}, "by_top_face_in_r²SCAN_uohm_cm": {"(001), with the current along [100]": {"film": {"5 nm": 28.0, "10 nm": 16.8, "20 nm": 10.6}, "line": {"5 nm": 45.9, "10 nm": 25.4, "20 nm": 14.8}}, "(001), with the current at right angles to [100]": {"film": {"5 nm": 28.0, "10 nm": 16.8, "20 nm": 10.6}, "line": {"5 nm": 45.9, "10 nm": 25.3, "20 nm": 14.8}}, "(100), with the current along [010]": {"film": {"5 nm": 25.6, "10 nm": 15.4, "20 nm": 9.86}, "line": {"5 nm": 45.9, "10 nm": 25.4, "20 nm": 14.8}}, "(100), with the current at right angles to [010]": {"film": {"5 nm": 11.7, "10 nm": 7.22, "20 nm": 4.75}, "line": {"5 nm": 20.0, "10 nm": 11.1, "20 nm": 6.63}}, "(110), with the current along [001]": {"film": {"5 nm": 6.37, "10 nm": 4.76, "20 nm": 3.72}, "line": {"5 nm": 19.6, "10 nm": 10.9, "20 nm": 6.46}}, "(110), with the current at right angles to [001]": {"film": {"5 nm": 8.4, "10 nm": 6.52, "20 nm": 5.42}, "line": {"5 nm": 36.5, "10 nm": 20.3, "20 nm": 12.2}}, "(101), with the current along [010]": {"film": {"5 nm": 15.2, "10 nm": 10.7, "20 nm": 7.97}, "line": {"5 nm": 45.2, "10 nm": 24.9, "20 nm": 14.5}}, "(101), with the current at right angles to [010]": {"film": {"5 nm": 9.18, "10 nm": 6.42, "20 nm": 4.81}, "line": {"5 nm": 26.7, "10 nm": 14.8, "20 nm": 8.73}}, "(111), with the current along [1-10]": {"film": {"5 nm": 16.6, "10 nm": 10.8, "20 nm": 7.54}, "line": {"5 nm": 37.0, "10 nm": 20.7, "20 nm": 12.4}}, "(111), with the current at right angles to [1-10]": {"film": {"5 nm": 10.8, "10 nm": 7.14, "20 nm": 5.06}, "line": {"5 nm": 15.2, "10 nm": 9.46, "20 nm": 6.3}}}, "mean_resistivity_of_a_10_nm_line": {"range_across_methods_as_percent_of_their_mean": 7.0, "over_copper's_in_the_same_functional": {"r²SCAN": 1.99, "PBEsol": 2.0, "RPBE": 1.98, "r²SCAN with spin–orbit coupling": 2.01}}, "mean_resistivity_of_a_5_nm_line": {"range_across_methods_as_percent_of_their_mean": 5.3, "over_copper's_in_the_same_functional": {"r²SCAN": 1.96, "PBEsol": 1.98, "RPBE": 1.94, "r²SCAN with spin–orbit coupling": 1.98}}, "run_times": ["r²SCAN relaxation of the crystal, with a search for lower electronic states, in the DFT code (2 atoms): 39 s on 32 vCPUs (AMD EPYC 9755).", "PBEsol relaxation of the crystal, with a search for lower electronic states, in the DFT code (2 atoms): 24 s on 32 vCPUs (Intel Xeon).", "RPBE relaxation of the crystal, with a search for lower electronic states, in the DFT code (2 atoms): 34 s on 32 vCPUs (Intel Xeon).", "r²SCAN phonons and phonon-limited resistivity, in the DFT code (2 atoms): 206 s on 32 vCPUs (AMD EPYC).", "PBEsol phonons and phonon-limited resistivity, in the DFT code (2 atoms): 206 s on 32 vCPUs (Intel Xeon).", "RPBE phonons and phonon-limited resistivity, in the DFT code (2 atoms): 221 s on 32 vCPUs (Intel Xeon).", "r²SCAN with spin–orbit coupling phonons and phonon-limited resistivity, in the DFT code (2 atoms): 1,373 s on 32 vCPUs (Intel Xeon)."]}